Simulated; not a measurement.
{"formula": "Hf11N12", "space_group": "P-1", "property": "relaxed structure and formation energy", "method": {"name": "r²SCAN", "program": "dft", "known_error": "On compounds other than oxides and halides in our tests, it missed measured formation enthalpies by 0.06 eV per atom and volumes by 1.6% on average. Its competing phases and elements may have used one too. Put on one zero, their energies agreed within 0.13 meV per atom in nine of ten, but about one magnetic run in fifty ended in another state."}, "notes": ["A learned potential took the relaxation's first steps, and DFT finished it. No distortion of lower symmetry was looked for, except any that an order of spins or orbitals brings, so the crystal may be unstable against one.", "The values with spin–orbit coupling rest on a further run, with no atom moved. All the others leave it out.", "The hull is built from a list of measured and predicted phases of these elements, in the same method. Most of those were relaxed by a learned potential and then loosely by DFT, which in a few left the potential's cell as it was.", "In our tests the cohesive energies of 22 transition metals missed by 0.4 eV per atom on average, and a compound carries its elements' errors in proportion.", "The states at the Fermi level are averaged over about 0.1 eV.", "A label such as Hf1 counts that element's sites, in the structure's order.", "The formation energy is relative to hcp Hf and N₂ molecules.", "Our list of phases has no other structure of this formula, so none was compared."], "structure": {"cell": {"a": 6.377, "b": 7.118, "c": 7.135, "alpha": 95.64, "beta": 102.88, "gamma": 116.6}, "sites": [["Hf", "1a", 0, 0, 0], ["Hf", "2i", 0.0074, 0.672, 0.675], ["Hf", "2i", 0.2512, 0.8356, 0.3188], ["Hf", "2i", 0.2553, 0.1648, 0.6762], ["Hf", "2i", 0.2612, 0.521, 0.9997], ["Hf", "2i", 0.4981, 0.3261, 0.3246], ["N", "2i", 0.1081, 0.7411, 0.9965], ["N", "2i", 0.1235, 0.4155, 0.6653], ["N", "2i", 0.1265, 0.0844, 0.3368], ["N", "2i", 0.3666, 0.2577, 0.0007], ["N", "2i", 0.3685, 0.9121, 0.6515], ["N", "2i", 0.3756, 0.5836, 0.3354]], "relaxed_in": "r²SCAN", "before_relaxation": {"source": "a calculated one from the Open Quantum Materials Database", "space_group": "P-1", "cell": {"a": 6.372, "b": 7.114, "c": 7.126, "alpha": 95.65, "beta": 102.88, "gamma": 116.6}, "sites": [["Hf", "1a", 0, 0, 0], ["Hf", "2i", 0.007, 0.6717, 0.6741], ["Hf", "2i", 0.2513, 0.8356, 0.3196], ["Hf", "2i", 0.2548, 0.1647, 0.6753], ["Hf", "2i", 0.2606, 0.52, 0.9997], ["Hf", "2i", 0.4984, 0.3264, 0.3254], ["N", "2i", 0.1086, 0.7414, 0.9966], ["N", "2i", 0.1237, 0.4158, 0.6657], ["N", "2i", 0.1264, 0.0842, 0.3363], ["N", "2i", 0.3669, 0.2574, 0.0007], ["N", "2i", 0.3688, 0.9123, 0.6525], ["N", "2i", 0.3756, 0.5839, 0.3349]]}}, "values": {"formation_energy_eV_per_atom": -1.911, "energy_above_hull_meV_per_atom": 0, "cohesive_energy_eV_per_atom": 7.45, "band_gap_eV": 0.0, "states_at_fermi_level_per_eV_per_atom": 0.22, "unenhanced_sommerfeld_coefficient_mJ_per_K2_per_mol_of_atoms": 0.53, "density_g_per_cm3": 12.87, "volume_Å3_per_atom": 11.95, "magnetic_order": "none", "formation_energy_with_spin_orbit_eV_per_atom": -1.906, "band_gap_with_spin_orbit_eV": 0.0, "states_at_fermi_level_with_spin_orbit_per_eV_per_atom": 0.22, "dimensions_of_bonding": 3, "is_polar": false, "nearest_neighbours_Å": {"Hf–N": 2.18}, "neighbours": {"Hf1": "6 N (2 at 2.23, 2 at 2.24 and 2 at 2.28 Å) and 10 Hf at 3.11 to 3.32 Å [HfN₆ octahedron, angles 86 to 94°]", "Hf2, Hf3, Hf4, Hf5 and Hf6": "6 N at 2.18 to 2.31 Å and 11 Hf at 3.06 to 3.33 Å [HfN₆ octahedron, angles 84 to 100°]", "N1, N4 and N5": "5 Hf at 2.18 to 2.27 Å", "N2, N3 and N6": "6 Hf at 2.25 to 2.31 Å"}, "lowest_mixture_of_other_formulas": [{"formula": "Hf7N8", "space_group": "P-1", "share_of_atoms": 0.652, "formation_energy_eV_per_atom": -1.907, "structure_is_from": "OQMD"}, {"formula": "HfN", "space_group": "P6_3/mmc", "share_of_atoms": 0.348, "formation_energy_eV_per_atom": -1.918, "structure_is_from": "OQMD"}], "energy_above_that_mixture_meV_per_atom": -1}, "notes_on_the_results": {"notes": ["Through its 6 N, each Hf shares edges with 10 to 11 Hf, and corners with 4 to 6 Hf (Hf–N–Hf 171 to 179°).", "The HfN in the mixture lies 39 meV per atom below a measured form, which is in space group Fm-3m (COD 1539063).", "The relaxed crystal is itself among the listed phases, one from OQMD.", "No lower state came from starting with parallel spins."]}, "run_times": {"relaxation_and_ground_state": ["The learned potential PET-MAD, first guess at the structure, which DFT may not use (23 atoms): 18 s on 4 vCPUs (AMD EPYC).", "r²SCAN single point, 2 runs (23 atoms): 19 s (48 k-points, spin-polarised) and 1.9 min (880 k-points) on 16 vCPUs (AMD EPYC).", "r²SCAN single point, 3 runs (23 atoms, 150 k-points, light settings): from 70 s (spin-polarised) to 3.3 min on 4 vCPUs, summing to 6.9 min.", "r²SCAN relaxation, 2 runs (23 atoms): 88 s (180 k-points, 6 steps) and 2.5 min (880 k-points, 5 steps) on 16 vCPUs.", "r²SCAN single point with band energies (23 atoms, 180 k-points, bands at 445 k-points): 5 s on one H100 GPU.", "r²SCAN single point with density of states (23 atoms, 80 k-points, 640-point k-mesh for the density of states): 36 s on 16 vCPUs (AMD EPYC).", "r²SCAN+SOC single point with density of states (23 atoms, 80 k-points, 640-point k-mesh for the density of states): 4.3 min on 16 vCPUs (AMD EPYC).", "Together these used 3.5 vCPU-hours and 5 s of an H100."]}}